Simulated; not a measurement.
{"formula": "ZnTe", "space_group": "F-43m", "property": "phonon-limited carrier mobility", "of": {"carriers": "holes"}, "method": {"name": "Iterated Boltzmann equation with all phonons and electron–phonon matrix elements in PBEsol at the structure given, dipoles and quadrupoles included, on bands that our own script fitted to HSE06's, with spin–orbit coupling in the bands but not in the permittivities", "program": "ABINIT 10.8.3, and our DFT code for HSE06's bands", "known_error": "It leaves out defects, dopants and two-phonon scattering, and in our tests on ten mobilities it gave 0.7 to 3.2 times the measured value, and typically 1.7 times."}, "notes": ["The remaining notes are on the crystal's structure and ground state.", "The gap in r²SCAN+rVV10 is typically 20 to 30% too narrow, by our tests.", "With spin–orbit coupling a gap in r²SCAN+rVV10 is usually too narrow, so it needn't be nearer the real one than the gap without."], "structure": {"cell": {"a": 6.082}, "sites": [["Zn", "4a", 0, 0, 0], ["Te", "4c", 0.25, 0.25, 0.25]], "relaxed_in": "r²SCAN+rVV10", "starting_structure": "a calculated one from the Materials Project"}, "values": {"drift_mobility_300K_cm2_per_V_s": 170, "weighted_mobility_300K_cm2_per_V_s": 100, "diffusion_coefficient_300K_cm2_per_s": 4.4, "momentum_relaxation_time_300K_fs": 45, "acoustic_branches_share_of_resistance_to_nearest_5_percent": 10, "conductivity_mass_300K_in_electron_masses": 0.47, "density_of_states_mass_of_all_valleys_300K_in_electron_masses": 0.71, "effective_density_of_states_300K_1e19_per_cm3": 1.5, "modelled_seebeck_coefficient_at_1e18_per_cm3_300K_microvolt_per_K": 420, "modelled_highest_power_factor_300K_microwatt_per_cm_K2": 14, "electronic_permittivity": 7.5, "static_permittivity": 10.0, "highest_phonon_energy_meV": 26}, "measured": ["The measured hole mass is 0.6 mₑ, for the heavy hole (quoted by Karazhanov et al., arXiv:cond-mat/0608107, 2006).", "The measured static permittivity is 10.1, at 300 K (quoted by Li, Journal of Physical and Chemical Reference Data, 1984).", "The measured electronic permittivity is 7.28, at 300 K, from the refractive index (quoted by Li, Journal of Physical and Chemical Reference Data, 1984).", "A static permittivity can change greatly with temperature where a phonon is soft."], "ground_state": {"method": "r²SCAN+rVV10", "program": "our DFT code", "energy_above_hull_meV_per_atom": 0, "magnetic_order": "none"}, "notes_on_the_results": {"notes": ["The holes lie in one valley at Γ. The band nearest the gap holds 93% of the holes, and the next bands hold the rest.", "The permittivities are PBEsol's, with its gap widened by 1.10 eV, as much as HSE06 widens it between PBEsol's edges. 1/ε∞ − 1/ε₀, together with the polar phonons' energy, sets how strongly those of long wavelength scatter. At shorter wavelengths the scattering keeps more of PBEsol's own screening.", "The Seebeck coefficient and the power factor are from a model with these carriers alone, in which the conductivity is a power of the energy, fitted to the Boltzmann equation's solution. The power factor is the highest within the doping that the model covers, at about 2 × 10¹⁹ per cm³. The model leaves out scattering by dopants, screening by their carriers, and phonon drag. In our tests on 19 samples of seven crystals, within the doping that it covers, it gave 0.3 to 1.4 times the measured Seebeck coefficients, and typically 0.8 times. It gave 1.2 to 6 times four measured power factors. With a third as many wavevectors the power factor is 15% higher.", "With PBEsol's own bands (conductivity mass 0.49 mₑ) and electronic permittivity (9.3), the mobility would be about 1.3 times as high. With a third as many wavevectors for the carriers, the mobility changes by under 2%.", "The remaining notes are on the crystal's structure and ground state.", "The crystal's relaxation began in space group P3_1 with 6 atoms in the primitive cell, and ended within 0.03 Å of the higher symmetry of space group F-43m."]}, "run_times": {"this_property": ["ABINIT, PBEsol search for band valleys with its ground state (2 atoms, bands with spin–orbit coupling): 2.3 min on 32 vCPUs (AMD EPYC).", "ABINIT, PBEsol DFPT electron–phonon coupling with its ground state and iterative Boltzmann mobilities (2 atoms, 4×4×4 q-mesh, k-meshes up to 66×66×66 near the band edge, bands with spin–orbit coupling): 23 min on 32 vCPUs (AMD EPYC)."]}}